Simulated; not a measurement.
{"formula": "VSi2", "space_group": "P6_422", "property": "magnetic moments under pressure", "method": {"name": "r²SCAN, from cells of slightly less and more volume with the shape and atoms relaxed, at 0 K", "program": "dft", "known_error": "In our tests of r²SCAN on three strongly magnetic metals, the net moment's fall with pressure was within 12% of the measured one in two of them, but three times too small in YFe₂, and in 29 crystals whose d ln m/d ln V was 1 or more, another meta-GGA found no magnetic order in half, and typically differed by a factor of two in the rest."}, "caution": "The crystal's structure or ground state is in some doubt; see the notes after the results.", "structure": {"cell": {"a": 4.53, "c": 6.325}, "sites": [["V", "3c", 0.5, 0, 0], ["Si", "6i", 0.1626, 0.3252, 0]], "relaxed_in": "r²SCAN", "starting_structure": "a measured one from the Crystallography Open Database"}, "values": {"log_moment_slope_with_log_volume": 6.2, "hydrostatic_bulk_modulus_GPa": 187}, "measured": ["The measured bulk modulus is 167.2 GPa (quoted by Hou et al., Zeitschrift für Naturforschung A, 2016).", "Crystals usually soften as they warm, so a modulus that is measured at room temperature tends to lie below the true one at 0 K.", "Measured: bulk modulus 167.2 GPa (single crystal, Hill average of measured single-crystal elastic constants)."], "ground_state": {"method": "r²SCAN", "program": "dft", "energy_above_hull_meV_per_atom": 0, "magnetic_order": "ferromagnetic", "kind_of_order_is_decided_in_this_method": false}, "notes_on_the_results": {"notes": ["With 2% less and more volume (steps of 0.02 in ln V), and the shape and atoms relaxed, in the same magnetic order, the pressure changes by +3.91 and −3.58 GPa, which is a bulk modulus of 187 GPa. Each 1% of volume changes a by 0.36% and c by 0.28%.", "The integral of the spin density's size, which is 0.08 μB per atom, changes by −12.17% when squeezed and by +12.62% when stretched, so d ln m/d ln V is 6.20. The net moment changes by −0.021 and +0.022 μB per formula unit.", "The remaining notes are on the crystal's structure and ground state.", "The magnetic order is undecided, since the lowest states are too close to rank with confidence. DFT often gives a metal weak moments that the real one lacks, so this one's may not be real."]}, "run_times": {"this_property": ["r²SCAN relaxation in a fixed cell, 7 runs (9 atoms, 968 k-points, spin-polarised, 3 steps): 25 to 50 s each on 16 vCPUs, summing to 4.2 min."]}}